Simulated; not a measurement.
{"formula": "LiHgPd2F8", "space_group": "C2/m", "property": "band gap", "method": {"name": "HSE06, without phonons or spin–orbit coupling", "program": "dft", "known_error": "In our one test on a magnet of a 4d or 5d metal HSE06's gap was about 2 eV wider than the measured one, and in 44 magnetic insulators of 3d metals it missed by 0.7 eV on average."}, "notes": ["Whether the gap is direct is judged in the zone of the magnetic cell, which is twice as large as the crystal's primitive cell and folds its bands.", "Spin–orbit coupling, which is left out, may change this gap.", "The remaining notes are on the crystal's structure and ground state.", "r²SCAN can choose the wrong magnetic order, or give one to a crystal that really has none."], "caution": "The crystal's structure or ground state is in some doubt; see the notes after the results.", "values": {"band_gap_eV": 0.48, "gap_type": "direct", "least_direct_gap_eV": 0.48, "band_gap_with_spin_orbit_eV": null, "sizes_of_the_largest_moments_within_atomic_spheres_μB": {"Pd": 0.31}}, "structure": {"cell": {"a": 6.908, "b": 6.549, "c": 7.109, "beta": 94.3}, "sites": [["Li", "2a", 0, 0, 0], ["Hg", "2c", 0, 0, 0.5], ["Pd", "4i", 0.4899, 0, 0.2347], ["F", "4i", 0.2973, 0, 0.0184], ["F", "4i", 0.3269, 0, 0.5346], ["F", "8j", 0.0071, 0.1998, 0.7702]], "relaxed_in": "r²SCAN", "starting_structure": "a calculated one from the Alexandria database"}, "ground_state": {"method": "r²SCAN", "program": "dft", "energy_above_hull_meV_per_atom": 60, "band_gap_eV": 0.26, "band_gap_with_spin_orbit_eV": 0.26, "magnetic_order": "antiferromagnetic", "kind_of_order_is_decided_in_this_method": false}, "notes_on_the_results": {"notes": ["HSE06 with spin–orbit coupling isn't set up here for magnets. The change that the coupling makes in r²SCAN would leave a gap of 0.48 eV, but what it does to this partly filled shell there needn't hold in HSE06.", "The remaining notes are on the crystal's structure and ground state.", "The magnetic order is undecided, since the lowest states are too close to rank with confidence.", "The gap depends on the order: in r²SCAN and on the same k-points, another state, with a net moment of 1.0 μB per formula unit, has a gap that is 0.07 eV narrower."]}, "run_times": {"this_property": ["HSE06 single point with band energies, 3 runs (24 atoms, 30 k-points, spin-polarised): from 64 s to 2.2 min (both of those: bands at 9 k-points) on 16 vCPUs (Intel Xeon), summing to 5.0 min.", "PBEsol+U single point, 2 runs (24 atoms, 8 k-points, spin-polarised): 6 to 17 s each on 4 vCPUs (Intel Xeon).", "PBEsol+U search for the lowest filling of the orbitals (24 atoms, 8 k-points, spin-polarised, light settings): 1.9 min on 4 vCPUs (Intel Xeon).", "Together these used 90 vCPU-minutes."]}}